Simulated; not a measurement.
{"subject": "Diffusion of one Rh adatom at an A step (with a square microfacet), with Zn in every second site of its edge, of Rh(111)", "series": ["Rh adatoms at an A step (with a square microfacet) of Rh(111), with a solute in its edge, in which the solute changes"], "substrate": "The cell has Rh₇₈Zn₂ and one adatom, in 10.69 × 11.02 Å at 90°, and is 24.1 Å high. It was cut from the fcc crystal (a = 3.780 Å in PBEsol), with close-packed rows along x, and its lowest 40 atoms are held. The slab is the vicinal (3 2 2) face, whose straight steps have no kinks and lie only four or five rows apart. The added element's arrangement is a chosen model, and wasn't compared with others, such as mixed, clustered or misfitted ones. The clean slab was relaxed in each semilocal method, also from one random shake, which found nothing lower by over 0.02 eV. No other reconstruction was tried, whatever the real face does.", "method": {"PBEsol": "Plane-wave PAW in the DFT code, with a cutoff of 420 eV (the middle of a smooth one), 3 × 3 k-points centred on Γ, Gaussian smearing of 0.15 eV extrapolated to zero, and a dipole correction. Spin is collinear, with a free moment. Each site and saddle is converged to 0.03 eV/Å on DFT's own forces, and each saddle's DFT curvature along its path is negative or nearly zero, unless a doubt says otherwise. Forces had an SCF tolerance of 1e-6 eV an atom, which is looser than the default. Each energy had the default, and the program's search for lower electronic states. In a magnetic slab that search keeps the order of the slab's moments.", "r²SCAN+rVV10": "Converged in the same way at its own lattice constant (+0.2%), with a cutoff of 450 eV. PBEsol's points didn't give its barriers, so it had a search of its own, from those paths.", "RPBE": "Converged in the same way at its own lattice constant (+1.9%), with a cutoff of 420 eV. Its points began at PBEsol's, and it had no search of its own for other sites or paths.", "search": "The learned potential PET-MAD-S v1.6.0, corrected to this case's 41 PBEsol points, proposed the structures. From 22 unlike places it found 9 sites and traced 7 paths between sites, and 6 exchanges with one surface atom, of which DFT followed the lowest if it came within about 0.6 eV of the hops. Every energy here is DFT's, but which sites a saddle joins, and the stability of each point in other directions, rest on that corrected potential.", "left_out": "The energies have no zero-point or thermal part, and no spin–orbit coupling. The cell is neutral, and the surface has no defects but those named."}, "known_errors": ["Against 5 measured barriers along steps, r²SCAN+rVV10's median error is 35% (0.27 eV), and against 10 measured Ehrlich–Schwoebel barriers it is 0.15 eV (120% of their mean size), with 0.68 eV the worst. PBEsol's are 39% and 136%, and RPBE's 30% and 98%. Always guessing the median measured value would err by 18% and 0.05 eV (44%), so both miss our marks. It was noticed afterwards that one measured descent probably counts from a trap at the step's brink. Counted so, r²SCAN+rVV10's median error falls to 0.10 eV (85%), which still misses. Real steps have kinks, at which descent can be easier. On flat faces, mostly of metals, r²SCAN+rVV10's barriers have a median error of 26% against 87 measurements, which misses our mark of 20%.", "Against 26 measured adsorption energies of metal atoms, nearly all on metals, r²SCAN+rVV10's median error is 26% (0.53 eV; always guessing the measured median gives 15%), and it binds too strongly in 21. That misses our mark of 10%.", "A harder search from other starts, begun on another potential, was made for 7 random cases of this sort (1 slower one had not ended, and may do worse). It changed none of 27 barriers by over 0.03 eV, and 1 more had a value in only one of the searches. Rearranged structures are only met by chance, and it met one over 0.1 eV below the usual search's lowest in none of those cases.", "In 4 random cases at steps, one more layer with a finer k-mesh and more vacuum changed barriers by a mean of 0.02 eV (4% of their mean size) and at most 0.05 eV, and adsorption energies by a mean of 0.01 eV (1% or less of their mean size) and at most 0.01 eV. It changed one case's Ehrlich–Schwoebel barriers by more, from +0.09 to -0.06 eV by a hop, and from -0.07 to -0.16 by exchange. Wider terraces weren't tried. "], "meanings": "An adsorption energy is from the clean slab and the free atom, and is negative where the atom binds. The terrace's hop runs along the step, between the first and second rows behind the edge's own. A barrier for descending counts from the lowest site at the brink, or from the terrace's if the brink has none. An Ehrlich–Schwoebel barrier is the descent's saddle less that of the terrace's hop. In an exchange the adatom takes the place of an atom of the edge, and pushes it out to the step's foot. Exchange on the terrace and along the foot isn't covered, though on some (100) faces it is the terrace's easier move.", "doubts": ["Some of these results are doubtful; see the notes after them."], "energies_eV": {"barrier for hopping on the terrace": {"PBEsol": 0.157, "RPBE": 0.136}, "barrier for hopping along the step's foot": {"PBEsol": 0.883, "r²SCAN+rVV10": 0.805, "RPBE": 0.754}, "barrier for descending by a hop": {"PBEsol": 1.07, "r²SCAN+rVV10": 0.899, "RPBE": 0.833}, "Ehrlich–Schwoebel barrier, by a hop": {"PBEsol": 0.87, "r²SCAN+rVV10": 0.766, "RPBE": 0.661}, "barrier for descending by exchange": {"PBEsol": 0.221, "r²SCAN+rVV10": 0.18, "RPBE": 0.22}, "Ehrlich–Schwoebel barrier, by exchange": {"PBEsol": 0.021, "r²SCAN+rVV10": 0.047, "RPBE": 0.048}, "energy at the step's foot, from the terrace": {"PBEsol": -1.25, "r²SCAN+rVV10": -1.125, "RPBE": -1.01}, "adsorption energy at the step's foot": {"PBEsol": -6.188, "r²SCAN+rVV10": -5.351, "RPBE": -4.644}}, "agreement_between_methods": ["The barrier for hopping along the step's foot spans 0.129 eV among these 3 methods, or 16% of their mean size.", "The adsorption energy at the step's foot spans 1.544 eV among these 3 methods, or 29% of their mean size.", "Of descent by a hop and descent by exchange, descent by exchange is lower in PBEsol, r²SCAN+rVV10 and RPBE.", "They agree on the sign of each energy that more than one of them gives."], "rates_per_second": {"about": "At 25, 100, 250 and 400 °C, for crossing one copy of that saddle from the site that its barrier counts from, by transition-state theory with no tunnelling or recrossing. Every method takes PBEsol's prefactors, which treat the adatom alone, on a held slab, as a quantum harmonic oscillator. The prefactors haven't been checked against measurements, and an error of 0.1 eV in a barrier changes a rate 49-fold at 25 °C and 5.6-fold at 400 °C.", "hopping on the terrace": {"prefactor": "5.3e12, 5.3e12, 5.2e12, 5.2e12 (assumed to be that for hopping along the step's foot, so these rates may be tenfold off or more)", "note": "The barrier is under 3 kT from 400 °C in PBEsol and RPBE. The motion is then no longer by separate hops, and the rate is only a scale.", "PBEsol": "1.2e10, 4.0e10, 1.6e11, 3.5e11", "r²SCAN+rVV10": "1.7e9, 8.4e9, 5.3e10, 1.5e11", "RPBE": "2.7e10, 7.7e10, 2.6e11, 5.0e11", "fastest_over_slowest": "16, 9.1, 4.8, 3.4"}, "hopping along the step's foot": {"prefactor": "5.3e12, 5.3e12, 5.2e12, 5.2e12 (from vibrations of 3.4, 3.9 and 5.5 THz at the site, and 2.5 and 5.6 THz across the saddle)", "PBEsol": "6.3e-3, 6.2e0, 1.6e4, 1.3e6", "r²SCAN+rVV10": "1.3e-1, 7.1e1, 9.2e4, 4.9e6", "RPBE": "9.5e-1, 3.4e2, 2.8e5, 1.2e7", "fastest_over_slowest": "1.5e2, 55, 17, 9.2"}, "descending by a hop": {"prefactor": "2.4e12, 2.4e12, 2.4e12, 2.4e12 (from vibrations of 2.5, 3.7 and 5.6 THz at the site, and 3.8 and 5.8 THz across the saddle)", "PBEsol": "2.0e-6, 8.5e-3, 1.2e2, 2.3e4", "r²SCAN+rVV10": "1.5e-3, 1.7e0, 5.2e3, 4.4e5", "RPBE": "2.0e-2, 1.3e1, 2.3e4, 1.4e6", "fastest_over_slowest": "1.0e4, 1.6e3, 1.9e2, 59"}, "descending by exchange": {"prefactor": "5.3e12, 5.3e12, 5.2e12, 5.2e12 (assumed to be that for hopping along the step's foot, so these rates may be tenfold off or more)", "PBEsol": "9.7e8, 5.4e9, 3.9e10, 1.2e11", "r²SCAN+rVV10": "4.8e9, 1.9e10, 9.6e10, 2.3e11", "RPBE": "1.0e9, 5.6e9, 4.0e10, 1.2e11", "fastest_over_slowest": "4.9, 3.6, 2.5, 2"}}, "sites_and_saddles_in_PBEsol": {"terrace site": {"nearest_neighbours_A": "1 Rh at 2.42, 2 Rh at 2.45", "distance_beyond_the_edge's_row_A": -3.08, "height_over_the_edge's_row_A": 1.91, "most_displaced_atom_of_the_slab": "Rh, by 0.11 Å", "adatom's_Bader_charge_e": 0.0, "adatom's_Hirshfeld_moment_muB": 0.0, "change_in_the_work_function_eV": -0.34, "atoms_around_the_adatom_A": "Rh 0.00 0.00 0.00; Rh 0.00 1.17 -2.12; Rh 1.40 -1.20 -1.61; Rh -1.40 -1.20 -1.61; Rh 2.67 1.09 -2.10; Rh -2.68 1.09 -2.10; Zn 0.00 -3.41 -1.23; Rh 0.00 -0.86 -3.93"}, "saddle on the terrace": {"energy_over_the_terrace_site_eV": 0.157, "nearest_neighbours_A": "1 Rh at 2.39, 1 Rh at 2.40, 1 Rh at 2.86", "distance_beyond_the_edge's_row_A": -3.42, "height_over_the_edge's_row_A": 1.94, "most_displaced_atom_of_the_slab": "Rh, by 0.14 Å", "adatom's_Bader_charge_e": 0.0, "adatom's_Hirshfeld_moment_muB": 0.0, "change_in_the_work_function_eV": -0.32, "adatom's_rough_share_of_the_motion_along_the_path": 0.97, "atoms_around_the_adatom_A": "Rh 0.00 0.00 0.00; Rh 0.76 0.84 -2.10; Rh -0.68 -1.59 -1.66; Rh -1.90 0.72 -2.01; Rh 2.00 -1.45 -1.60; Rh -3.32 -1.49 -1.64; Rh -0.60 3.03 -2.54; Rh 0.73 -3.75 -1.22; Rh 3.42 0.74 -2.08; Rh 0.74 -1.19 -3.91"}, "site at the brink": {"energy_over_the_terrace_site_eV": -0.043, "nearest_neighbours_A": "1 Zn at 2.38, 2 Rh at 2.44", "distance_beyond_the_edge's_row_A": -1.18, "height_over_the_edge's_row_A": 1.76, "most_displaced_atom_of_the_slab": "Zn, by 0.41 Å", "adatom's_Bader_charge_e": -0.12, "adatom's_Hirshfeld_moment_muB": 0.0, "change_in_the_work_function_eV": -0.24, "atoms_around_the_adatom_A": "Rh 0.00 0.00 0.00; Zn 0.00 -1.89 -1.44; Rh -1.36 0.78 -1.87; Rh 1.36 0.78 -1.87; Rh -2.64 -1.47 -1.46; Rh 2.64 -1.47 -1.46; Rh 0.00 2.99 -2.34; Rh -1.34 -1.25 -3.68; Rh 1.34 -1.25 -3.68"}, "saddle of the descent by a hop": {"energy_over_the_terrace_site_eV": 1.027, "nearest_neighbours_A": "1 Rh at 2.28, 1 Zn at 2.39", "distance_beyond_the_edge's_row_A": 0.94, "height_over_the_edge's_row_A": 1.6, "most_displaced_atom_of_the_slab": "Zn, by 0.17 Å", "adatom's_Bader_charge_e": -0.07, "adatom's_Hirshfeld_moment_muB": 0.65, "cell's_moment_muB": 1.05, "change_in_the_work_function_eV": -0.27, "adatom's_rough_share_of_the_motion_along_the_path": 0.94, "atoms_around_the_adatom_A": "Rh 0.00 0.00 0.00; Rh -1.33 0.62 -1.75; Zn 1.56 0.60 -1.70; Rh 0.06 2.83 -2.15; Rh -1.28 -1.41 -3.44; Rh 1.39 -1.42 -3.45; Rh 0.05 0.85 -3.94"}, "saddle of the descent by exchange": {"energy_over_the_terrace_site_eV": 0.177, "nearest_neighbours_A": "1 Zn at 2.39, 1 Rh at 2.45, 1 Rh at 2.50, 1 Rh at 2.71", "distance_beyond_the_edge's_row_A": -0.7, "height_over_the_edge's_row_A": 1.34, "most_displaced_atom_of_the_slab": "Zn, by 1.33 Å, with its neighbours 1 Rh at 2.37, 1 Rh at 2.39, 1 Rh at 2.51 Å", "adatom's_Bader_charge_e": -0.14, "adatom's_Hirshfeld_moment_muB": 0.0, "change_in_the_work_function_eV": -0.11, "adatom's_rough_share_of_the_motion_along_the_path": 0.33, "atoms_around_the_adatom_A": "Rh 0.00 0.00 0.00; Zn 0.67 -2.11 -0.90; Rh -1.22 1.38 -1.61; Rh 1.46 1.31 -1.56; Rh -2.31 -0.89 -1.11; Rh 2.83 -0.86 -1.12; Rh -1.20 -0.69 -3.37; Rh 1.46 -0.69 -3.33; Rh 0.13 3.56 -2.04; Rh 0.14 1.59 -3.86"}, "site at the step's foot": {"energy_over_the_terrace_site_eV": -1.25, "nearest_neighbours_A": "2 Rh at 2.51, 1 Rh at 2.52, 1 Zn at 2.58, 1 Rh at 2.67", "distance_beyond_the_edge's_row_A": 2.2, "height_over_the_edge's_row_A": -0.04, "most_displaced_atom_of_the_slab": "Zn, by 0.10 Å", "adatom's_Bader_charge_e": -0.08, "adatom's_Hirshfeld_moment_muB": 0.0, "change_in_the_work_function_eV": -0.09, "atoms_around_the_adatom_A": "Rh 0.00 0.00 0.00; Rh 1.36 0.15 -2.10; Rh -1.36 0.14 -2.10; Rh -1.30 2.13 -0.38; Zn 1.38 2.16 -0.28; Rh -0.01 -2.10 -1.65; Rh 0.00 2.43 -2.60; Rh -2.67 -2.12 -1.70; Rh 2.68 -2.11 -1.70"}, "saddle along the step's foot": {"energy_over_the_terrace_site_eV": -0.367, "nearest_neighbours_A": "1 Rh at 2.38, 1 Rh at 2.61, 1 Rh at 2.62", "distance_beyond_the_edge's_row_A": 2.76, "height_over_the_edge's_row_A": -0.15, "most_displaced_atom_of_the_slab": "Rh, by 0.17 Å", "adatom's_Bader_charge_e": -0.06, "adatom's_Hirshfeld_moment_muB": 0.0, "change_in_the_work_function_eV": -0.11, "adatom's_rough_share_of_the_motion_along_the_path": 0.94, "atoms_around_the_adatom_A": "Rh 0.00 0.00 0.00; Rh -0.01 0.76 -2.25; Rh 1.33 -1.53 -1.65; Rh -1.35 -1.53 -1.65; Zn -0.01 2.64 -0.29; Rh 2.66 0.72 -2.07; Rh -2.68 0.72 -2.07; Rh 2.66 2.72 -0.38; Rh -2.68 2.72 -0.38; Rh -0.01 -3.83 -1.24; Rh -0.01 -1.22 -3.99; Rh 1.33 2.99 -2.60; Rh -1.35 2.99 -2.60"}}, "clean_surface": {"work_function_eV": {"PBEsol": 4.99, "r²SCAN+rVV10": 4.94, "RPBE": 4.68}, "largest_Hirshfeld_moment_of_an_atom_muB": {"PBEsol": 0.0, "r²SCAN+rVV10": 0.75, "RPBE": 0.0}}, "free_atom": {"moment_muB": {"PBEsol": 3.0, "r²SCAN+rVV10": 3.0, "RPBE": 3.0}}, "notes_on_the_results": {"doubts": ["The clean slab is magnetic in r²SCAN+rVV10 (up to 0.75 μB on an atom), but not in PBEsol and RPBE. That magnetism may be an error of the functional, which its values then carry."]}, "run_times": ["r²SCAN+rVV10 relaxation of a bulk metal in the DFT code (1 atoms): 9 s on 8 vCPUs (AMD EPYC).", "r²SCAN+rVV10 relaxation of a clean slab (80 atoms): 2,854 s on 16 vCPUs (AMD EPYC).", "PBEsol relaxation of a bulk metal in the DFT code (1 atoms): 8 s on 8 vCPUs (AMD EPYC).", "PBEsol relaxation of a clean slab, 2 runs (80 atoms): 222 to 452 s each on 16 vCPUs (AMD EPYC).", "search for sites and paths on the learned potential PET-MAD-S v1.6.0 (81 atoms): 710 s on 8 vCPUs (AMD EPYC).", "PBEsol single points that steer the search in the DFT code, 10 runs (81 atoms): 84 to 397 s each on 16 vCPUs (AMD EPYC, Intel Xeon).", "search for sites and paths on the learned potential PET-MAD-S v1.6.0, corrected to the DFT points so far, 11 runs (81 atoms): 271 to 1,165 s each on 8 vCPUs (AMD EPYC, Intel Xeon).", "PBEsol points that settle a minimum, and its search for lower states, in the DFT code, 4 runs (81 atoms): 393 to 656 s each on 16 vCPUs (AMD EPYC).", "PBEsol points that settle a saddle, and its search for lower states, in the DFT code, 5 runs (81 atoms): 442 to 727 s each on 16 vCPUs (AMD EPYC, Intel Xeon).", "PBEsol single point of a clean slab, with the search for lower states, in the DFT code (80 atoms): 674 s on 16 vCPUs (Intel Xeon).", "PBEsol states of a free atom in the DFT code (1 atoms): 15 s on 8 vCPUs (AMD EPYC).", "PBEsol single points for the adatom's vibrations in the DFT code, 6 runs (81 atoms): 150 to 869 s each on 16 vCPUs (AMD EPYC, Intel Xeon).", "r²SCAN+rVV10 single point of a clean slab, with the search for lower states, in the DFT code (80 atoms): 509 s on 16 vCPUs (AMD EPYC).", "r²SCAN+rVV10 states of a free atom in the DFT code (1 atoms): 35 s on 8 vCPUs (AMD EPYC).", "r²SCAN+rVV10 points that settle a minimum, and its search for lower states, in the DFT code, 3 runs (81 atoms): 852 to 1,624 s each on 16 vCPUs (AMD EPYC, Intel Xeon).", "r²SCAN+rVV10 points that settle a saddle, and its search for lower states, in the DFT code, 5 runs (81 atoms): 785 to 1,246 s each on 16 vCPUs (AMD EPYC, Intel Xeon).", "RPBE relaxation of a bulk metal in the DFT code (1 atoms): 8 s on 8 vCPUs (AMD EPYC).", "RPBE relaxation of a clean slab, 2 runs (80 atoms): 241 to 399 s each on 16 vCPUs (AMD EPYC, Intel Xeon).", "RPBE single point of a clean slab, with the search for lower states, in the DFT code (80 atoms): 1,278 s on 16 vCPUs (Intel Xeon).", "RPBE states of a free atom in the DFT code (1 atoms): 13 s on 8 vCPUs (AMD EPYC).", "RPBE points that settle a minimum, and its search for lower states, in the DFT code, 3 runs (81 atoms): 411 to 731 s each on 16 vCPUs (AMD EPYC, Intel Xeon).", "RPBE points that settle a saddle, and its search for lower states, in the DFT code, 5 runs (81 atoms): 521 to 1,371 s each on 16 vCPUs (AMD EPYC, Intel Xeon).", "PBEsol single points for the adatom's vibrations in the DFT code (81 atoms): 19 s on one H100.", "r²SCAN+rVV10 single points that steer the search in the DFT code, 6 runs (81 atoms): 21 to 51 s each on one H100.", "r²SCAN+rVV10 points that settle a minimum, and its search for lower states, in the DFT code, 2 runs (81 atoms): 82 to 158 s each on one H100.", "RPBE points that settle a minimum, and its search for lower states, in the DFT code (81 atoms): 55 s on one H100."]}